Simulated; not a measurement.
{"formula": "CdGaPS", "space_group": "R3m", "property": "point defect", "of": {"defect": "interstitial H"}, "method": {"name": "HSE06 supercell at one k-point, with the atoms held where r²SCAN left them after a search in PBEsol, and corrected for its size", "program": "VASP 6.6.1, with our DFT code for the band gap and the permittivities, and pydefect 0.10.1 for the correction", "known_error": "Hydrogen's levels were 0.09 eV from measured ones on average in eight semiconductors."}, "notes": ["Charges from +1 to −1 were calculated, in a supercell of 48 atoms whose images lie 10.6 Å apart. There, at one mean-value k-point, away from Γ, VASP relaxed eleven defect structures with PBEsol, and then, with r²SCAN, the best at each charge that the defect held. A relaxation stops, often at its first step in the second functional, once it is predicted to gain under 4 meV more in the first or 8 meV in the second, and that gain is counted. One that runs out of steps may have up to 50 meV left. The size correction (after Kumagai and Oba) uses a static permittivity of 10.5 to 10.6 by axis.", "Only its likeliest places were calculated, so a lower one may have been missed. Only the nearest neighbours are listed, so longer bonds may be left out.", "The remaining notes are on the crystal's structure and ground state.", "The gap in r²SCAN is typically 20 to 30% too narrow, by our tests."], "values": {"host_band_gap_eV": 2.13, "stable_charges": [1, -1], "transition_levels": [{"charges": "+1/-1", "above_valence_band_eV": 1.76, "below_conduction_band_eV": 0.37}]}, "structure": {"cell": {"a": 3.949, "c": 19.997}, "sites": [["Cd", "3a", 0, 0, 0], ["Ga", "3a", 0, 0, 0.4949], ["P", "3a", 0, 0, 0.1261], ["S", "3a", 0, 0, 0.6112]], "relaxed_in": "r²SCAN", "starting_structure": "a calculated one, made by putting other elements into a structure from the Materials Project or the Crystallography Open Database and relaxing it with the learned potential PET-OMat"}, "ground_state": {"method": "r²SCAN", "program": "our DFT code", "energy_above_hull_meV_per_atom": 39, "magnetic_order": "none"}, "notes_on_the_results": {"notes": ["VASP then ran HSE06 on three of the defect's structures and on the perfect cell, with the atoms held. Those are the states that were stable in r²SCAN or might become so, and the hybrid hasn't tested any other charge. The valence-band top is the perfect cell's highest level, moved by r²SCAN's step from its k-point to the true top, and the gap of 2.1 eV is HSE06's by our DFT code.", "As the Fermi level rises through the gap, the defect's charge goes from +1 to −1. (+1/−1) lies 1.76 eV above the valence-band top and 0.37 eV below the conduction-band bottom. It takes more than one electron at once (negative U), and there the charge 0 lies 0.35 eV higher by a hydrogen-like estimate.", "Counting from the valence-band top, the study from r²SCAN's energies, in the same gap, has (+1/−1) at 1.65 eV.", "At a charge of +1, it has 1 P at 1.44 Å, and one Cd atom has moved 0.9 Å away from it. At a charge of −1, it has 1 Ga at 1.74 Å."]}, "run_times": {"this_property": ["Our DFT code, r²SCAN single point (4 atoms, 108 k-points): 5 s on 4 vCPUs (AMD EPYC).", "Our DFT code, HSE06 single point (4 atoms, 108 k-points): 11 s on 16 vCPUs (AMD EPYC).", "Our DFT code, r²SCAN single point with band energies (4 atoms, 256 k-points, bands at 4 k-points): 8 s on 4 vCPUs (AMD EPYC).", "Our DFT code, r²SCAN DFPT Γ-point phonons, permittivity and Born charges with their ground state (4 atoms, 196 k-points, 784-point k-mesh for the density and further k-points of its own for the field's response): 95 s on 4 vCPUs (AMD EPYC).", "pydefect, finite-size charge corrections, 16 runs: 2 to 4 s each on 4 vCPUs (AMD EPYC), summing to 43 s.", "Its runs, timed or not, include those on the perfect crystal, and the semilocal search for the defect's structures."]}}